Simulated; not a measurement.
{"formula": "Ca2CoRu3B4", "space_group": "P-4m2", "property": "vacancy", "of": {"defect": "Ca vacancy", "charge": 0}, "method": {"name": "r²SCAN supercell, relaxed in a fixed cell", "program": "dft", "known_error": "In 25 pure metals the vacancy's energy was 0.3 eV from the measured one on average and up to 1.1 eV off; no alloy or metallic compound was checked, and of magnetic compounds only two oxides, whose O vacancies were 0.3 and 0.9 eV too high."}, "notes": ["It is in a supercell of 80 atoms that repeats every 11.0 Å.", "In the compound the chemical potential of Ca is at most its element's, and wherever it is lower, the vacancy costs less by as much.", "The remaining notes are on the crystal's structure and ground state.", "r²SCAN puts the magnetic metals Cr, Fe and Co too low in energy beside many of their compounds, so one that has been made can seem unstable, most of all where that element is among its competing phases."], "structure": {"cell": {"a": 3.892, "c": 9.791}, "sites": [["Ca", "2g", 0, 0.5, 0.2453], ["Co", "1a", 0, 0, 0], ["Ru", "1b", 0.5, 0.5, 0], ["Ru", "1c", 0.5, 0.5, 0.5], ["Ru", "1d", 0, 0, 0.5], ["B", "2g", 0, 0.5, 0.5699], ["B", "2g", 0, 0.5, 0.936]], "relaxed_in": "r²SCAN", "starting_structure": "a calculated one, made by putting other elements into a structure from the Materials Project or the Crystallography Open Database and relaxing it with the learned potential PET-OMat"}, "values": {"formation_energy_with_its_atom_put_in_its_element_eV": 3.69, "the_same_with_no_atom_moved_eV": 3.82, "element_as": "fcc Ca (space group Fm-3m)", "change_of_net_moment_muB": 0.0}, "ground_state": {"method": "r²SCAN", "program": "dft", "energy_above_hull_meV_per_atom": 27, "magnetic_order": "none"}, "notes_on_the_results": {"notes": ["Relaxing moves the nearest atoms: 10 B by 0.02 Å outwards on average; 2 Co by 0.04 Å outwards; 6 Ru by 0.02 Å outwards on average.", "A learned potential (PET-OMat) gave DFT its first guess, and found no other low minimum by pushing the atoms around this vacancy."]}, "run_times": {"this_property": ["The learned potential PET-OMat, relaxations of a supercell with a vacancy (79 atoms, 1 defect position): 33 s on 16 vCPUs (Intel Xeon).", "r²SCAN relaxation in a fixed cell, 2 runs (16 k-points, 4 steps): 35 s (80 atoms) and 63 s (79 atoms) on 16 vCPUs.", "r²SCAN single point, 4 runs (79 atoms): from 25 s (16 k-points) to 3.3 min (16 k-points, spin-polarised) on 16 vCPUs, summing to 7.5 min.", "r²SCAN single point, 2 runs (10 atoms): 13 s (128 k-points) and 44 s (1,176 k-points) on 4 vCPUs (Intel Xeon).", "Together these used 2.6 vCPU-hours.", "Its runs, timed or not, include those on the perfect crystal, but not any shared ones behind its element's energy."]}}